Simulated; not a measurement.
{"formula": "Ca5Ge3O11", "space_group": "P-1", "property": "Seebeck coefficient against doping and temperature", "of": {"carriers": "holes"}, "method": {"name": "Boltzmann equation at a constant relaxation time, on HSE06's bands with spin–orbit coupling, as our own script fitted them to its levels and r²SCAN's", "program": "The DFT code and BoltzTraP2 26.3.1", "known_error": "In our only tests with gaps over 1 eV in r²SCAN, on three oxides and TiCoSb, whose gaps reach 2.2 eV, it fell short of all 14 measured coefficients, typically by a third. Our checks add no k-points between the lines that a note describes, so a value can occasionally be off by several times what they show, above all where many bands cross near an edge, as in a supercell."}, "notes": ["Each mass is that of one parabolic band with as many holes and the same conductivity or Seebeck coefficient.", "While one sign of carrier conducts, the coefficient depends on how the relaxation time changes with energy, and not on its length. The second set of values has scattering in proportion to the density of states, which in doped crystals missed measurements by more, nearly always falling short, and sometimes had the wrong sign.", "Doping only moves the Fermi level in the static crystal's bands, which is crude at 10²¹ per cm³. Phonon drag and polarons are left out, and whether the crystal can be so doped or so heated isn't calculated.", "The remaining notes are on the crystal's structure and ground state.", "The gap in r²SCAN is typically 20 to 30% too narrow, by our tests."], "caution": "Some of these results are doubtful; see the notes after them.", "structure": {"cell": {"a": 6.96, "b": 6.981, "c": 11.019, "alpha": 85.45, "beta": 84.47, "gamma": 77.53}, "sites": [["Ca", "2i", 0.0032, 0.0325, 0.2431], ["Ca", "2i", 0.0747, 0.4506, 0.7536], ["Ca", "2i", 0.2887, 0.7009, 0.0044], ["Ca", "2i", 0.318, 0.6743, 0.4931], ["Ca", "2i", 0.4596, 0.0947, 0.7681], ["Ge", "2i", 0.1939, 0.1828, 0.4636], ["Ge", "2i", 0.2059, 0.2142, 0.0159], ["Ge", "2i", 0.4542, 0.4263, 0.2675], ["O", "2i", 0.0107, 0.6859, 0.8946], ["O", "2i", 0.0251, 0.7118, 0.6051], ["O", "2i", 0.1319, 0.1533, 0.8766], ["O", "2i", 0.1645, 0.1579, 0.621], ["O", "2i", 0.248, 0.5779, 0.2117], ["O", "2i", 0.2834, 0.9664, 0.3873], ["O", "2i", 0.2924, 0.9941, 0.1025], ["O", "2i", 0.3658, 0.3414, 0.4237], ["O", "2i", 0.3742, 0.3612, 0.9633], ["O", "2i", 0.3991, 0.7788, 0.7956], ["O", "2i", 0.4085, 0.4274, 0.6696]], "relaxed_in": "r²SCAN", "starting_structure": "a measured one from the Crystallography Open Database"}, "values": {"net_doping_per_cm3": [1e+18, 1e+19, 1e+20, 1e+21], "seebeck_coefficient_microvolt_per_K": {"300 K": [679, 480, 283, 94], "600 K": [752, 553, 355, 162], "900 K": [795, 597, 398, 204]}, "seebeck_coefficient_with_scattering_by_density_of_states_microvolt_per_K": {"300 K": [636, 437, 239, 50], "600 K": [722, 523, 326, 138], "900 K": [771, 573, 375, 182]}, "seebeck_coefficient_by_axis_microvolt_per_K": {"best conducting": {"300 K": [673, 475, 278, 88], "600 K": [749, 550, 352, 160], "900 K": [792, 594, 396, 201]}, "second": {"300 K": [713, 515, 317, 120], "600 K": [764, 565, 366, 167], "900 K": [800, 602, 404, 207]}, "third": {"300 K": [null, null, null, null], "600 K": [null, null, null, null], "900 K": [null, null, null, null]}}, "conductivity_over_relaxation_time_1e18_per_ohm_m_s": {"300 K": [0.006, 0.06, 0.57, 3.8], "600 K": [0.0031, 0.031, 0.3, 2.5], "900 K": [0.0022, 0.022, 0.22, 2.0]}, "conductivity_over_relaxation_time_by_axis_1e18_per_ohm_m_s": {"best conducting": {"300 K": [0.016, 0.15, 1.5, 9.6], "600 K": [0.0078, 0.078, 0.76, 6.2], "900 K": [0.0055, 0.055, 0.55, 4.8]}, "second": {"300 K": [0.0023, 0.023, 0.23, 1.9], "600 K": [0.0014, 0.014, 0.14, 1.2], "900 K": [0.0011, 0.011, 0.11, 0.96]}, "third": {"300 K": [null, null, null, null], "600 K": [null, null, null, null], "900 K": [null, null, null, null]}}, "fermi_level_below_the_valence_band_top_eV": {"300 K": [-0.16, -0.1, -0.04, 0.03], "600 K": [-0.37, -0.25, -0.13, 0.0], "900 K": [-0.6, -0.42, -0.24, -0.05]}, "conductivity_mass_in_electron_masses": {"300 K": [4.7, 4.7, 4.9, 7.4], "600 K": [9.1, 9.1, 9.3, 11], "900 K": [13, 13, 13, 14]}, "seebeck_mass_in_electron_masses": {"300 K": [4.2, 4.2, 4.1, 3.3], "600 K": [3.7, 3.7, 3.7, 3.4], "900 K": [3.4, 3.4, 3.4, 3.3]}, "highest_power_factor_over_relaxation_time_1e10_W_per_m_K2_s": {"300 K": 5.7, "600 K": 6.8, "900 K": 8.1}, "doping_at_that_power_factor_per_cm3": {"300 K": 3e+20, "600 K": 7e+20, "900 K": 1e+21}, "seebeck_coefficient_at_that_power_factor_microvolt_per_K": {"300 K": 193, "600 K": 193, "900 K": 204}, "gap_of_these_bands_eV": 5.19}, "ground_state": {"method": "r²SCAN", "program": "dft", "energy_above_hull_meV_per_atom": 10, "magnetic_order": "none"}, "notes_on_the_results": {"notes": ["The bands are r²SCAN's, corrected by a fit to HSE06's own levels at 36 k-points. Near the edges the fit misses a point that is left out of it by about 3 meV, on average.", "The bands have a gap of 5.19 eV, against a gap of 4.12 eV in r²SCAN with spin–orbit coupling.", "Within 0.3 eV of their top, the valence bands have maxima at Γ (one valley), at the zone-boundary point k = (0, 0.5, 0) (one valley, 0.04 eV lower), at the zone-boundary point k = (0.5, 0, 0) (one valley, 0.05 eV lower), at a point near k = (0.25, 0.1, 0.03) (2 valleys, 0.10 eV lower) and further off at other points. Here k is in the reciprocal axes of the conventional cell. Valleys with a barrier of under 15 meV between them count as one. Where two bands cross, the interpolation can make the crossing look like a valley.", "The sums count the calculated bands' states within 1.2 eV of the band edges, with BoltzTraP2's limit on the Fermi function's argument (fd._FD_XMAX) set to 60. For the second set, our script finds the mean squared velocity at each energy in bins of 0.005 meV, on up to eight randomly shifted k-meshes.", "BoltzTraP2 interpolated the bands from 578 k-points that symmetry leaves distinct, and misses further points near the edges by about 1 meV. The crystal's lattice planes lie up to 10.9 Å apart, so each k-point near a band edge was put on a line of 12 across the zone, at right angles to those planes. As a check, the sums were repeated with lines of half as many, and with a Fourier series that is smoother from one line to the next, each time with other random shifts. That changes the given tables of Seebeck coefficients and conductivities by 4% or less, with a coefficient's size taken as at least 86 μV/K and at most 500. The values along an axis are null wherever it conducts under 2% as well as the best, since the fit's errors of a few meV can exceed the bands' own dispersion along it.", "The values without an axis are for grains of all orientations side by side. In so low a symmetry the axes are the conductivity's principal ones, which are found anew at each doping and temperature. It can conduct under 5% as well along the third as it does at best, so the coefficient there is of little use.", "The highest power factor is sought among the dopings of 10¹⁷ to 10²¹ per cm³ that give the coefficient the carriers' own sign, and leave the Fermi level within 0.5 eV of the gap. At 900 K it is still rising at one of those limits."]}, "run_times": {"this_property": ["r²SCAN+SOC single point with band energies, 14 runs (38 atoms, 18 k-points): from 59 s (bands at 6 k-points) to 12 min (bands at 53 k-points) on 16 vCPUs, summing to 42 min.", "Gaussian-process model of a hybrid's correction to the bands, 3 runs: 2 to 3 s each on 4 vCPUs (AMD EPYC), summing to 7 s.", "HSE06+SOC single point with band energies, 5 runs (38 atoms, 8 k-points, bands at 6 k-points, light settings): 3.4 to 3.9 min each on 32 vCPUs (AMD EPYC), summing to 18 min.", "BoltzTraP2, band interpolation and Boltzmann transport, 3 runs (38 atoms): from 26 s to 33 s (both of those: 25 bands, 578 irreducible k-points) on 4 vCPUs (AMD EPYC), summing to 86 s.", "BoltzTraP2, band interpolation and search for valleys (38 atoms, 25 bands, 216 irreducible k-points): 5 s on 4 vCPUs (AMD EPYC).", "Together these used 21 vCPU-hours."]}}